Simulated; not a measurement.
{"formula": "Ti5Ir4Pd", "space_group": "P4/mmm", "property": "Mössbauer parameters", "of": {"nucleus": "193Ir"}, "method": {"name": "r²SCAN", "program": "dft", "known_error": "These runs use the DFT code's usual PAW data, as the ground state did."}, "notes": ["The hyperfine field rests on the calculated magnetic order, leaves out its orbital and dipolar parts, which can be as large, and isn't given as a value. It has hardly been tested at this nucleus, and may be several times off.", "Spin–orbit coupling is left out, which can move the gradients at and beside Ir. In our tests it moved some heavy elements' by next to nothing, and Bi's in Bi₂Se₃ by over half.", "The gradients are those of the magnetic state, whose order, uneven filling of the orbitals or slight distortion can give a site a gradient or an asymmetry that the structure's symmetry forbids.", "The remaining notes are on the crystal's structure and ground state.", "r²SCAN can give a metal moments that are too large, or that the real one lacks, and can choose the wrong order."], "caution": "Some of these results are doubtful; see the notes after them.", "structure": {"cell": {"a": 2.915, "c": 17.689}, "sites": [["Ti", "1a", 0, 0, 0], ["Ti", "2g", 0, 0, 0.1972], ["Ti", "2g", 0, 0, 0.393], ["Ir", "2h", 0.5, 0.5, 0.1022], ["Ir", "2h", 0.5, 0.5, 0.2936], ["Pd", "1d", 0.5, 0.5, 0.5]], "relaxed_in": "r²SCAN", "starting_structure": "a calculated one from the Alexandria database"}, "values": {"sites": {"Ir1": {"isomer_shift_mm_per_s": 1.33, "quadrupole_splitting_mm_per_s": 1.26, "Vzz_1e21_V_per_m2": 8.15, "asymmetry": 0, "Vzz_axis": "along c", "contact_hyperfine_field_T": null}, "Ir2": {"isomer_shift_mm_per_s": 1.38, "quadrupole_splitting_mm_per_s": 0.56, "Vzz_1e21_V_per_m2": 3.61, "asymmetry": 0, "Vzz_axis": "along c", "contact_hyperfine_field_T": null}}, "mean_isomer_shift_mm_per_s": 1.36}, "ground_state": {"method": "r²SCAN", "program": "dft", "energy_above_hull_meV_per_atom": 25, "magnetic_order": "antiferromagnetic", "kind_of_order_is_decided_in_this_method": false}, "notes_on_the_results": {"notes": ["The parameters are for atoms at rest. Velocities are for the γ ray of 73 keV. The splitting has the sign of eQVzz, for the ground level's tabulated quadrupole moment Q of +751 mb (Stone, IAEA, INDC(NDS)-0833, 2021). A site's number counts its element's sites in the structure's order.", "At Ir1, a coarser mesh of k-points changes the quadrupole splitting by 0.07 mm/s.", "At Ir1 the calculation gives a contact hyperfine field of size 4.2 T.", "At Ir2 the calculation gives a contact hyperfine field of size 12.5 T.", "By Löwdin's projections in the DFT code, Ir1's d orbitals hold 8.00 electrons, and dxy + dx²−y² − (dxz + dyz)/2 − dz² is −0.10, with z along the axis of Vzz; Ir2's d orbitals hold 7.98 electrons, and dxy + dx²−y² − (dxz + dyz)/2 − dz² is −0.05, with z along the axis of Vzz. These counts move charge from anions to cations, so they compare only between sites with like neighbours, and to about 0.03 electron. A positive imbalance makes Vzz more positive, but uneven p orbitals, which aren't counted, often outweigh it.", "The isomer shift is against Ir metal, from the density at the nucleus by a straight line that is fitted to the measured shifts of 7 sites. So few sites make the known error itself unsure, and five of them are complex ions, which we calculated in salts of our own choice.", "The remaining notes are on the crystal's structure and ground state.", "The magnetic order is undecided, since the lowest states are too close to rank with confidence."]}, "run_times": {"this_property": ["r²SCAN single point with electric field gradients (20 atoms, 648 k-points, spin-polarised): 4.5 min on 16 vCPUs (Intel Xeon).", "r²SCAN single point with electric field gradients on a coarser k-mesh as a check (20 atoms, 288 k-points, spin-polarised): 4.7 min on 4 vCPUs (Intel Xeon).", "r²SCAN single point (20 atoms, 288 k-points, spin-polarised): 72 s on 16 vCPUs (AMD EPYC).", "Together these used 1.8 vCPU-hours."]}}